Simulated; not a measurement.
{"formula": "Mn2NbV3O12", "space_group": "C2/m", "property": "relaxed structure and formation energy", "method": {"name": "r²SCAN+U (U = 1.7 eV on Mn and 1 eV on V)", "program": "dft", "known_error": "On oxides and halides with a U in our tests, it missed measured formation enthalpies by 0.03 eV per atom and volumes by 1% on average. Its competing phases and elements may have used any of our builds. Put on one zero, their energies agreed within 0.13 meV per atom in nine of ten, but about one magnetic run in fifty ended in another state."}, "notes": ["The hull is built from a list of measured and predicted phases of these elements, in the same method. Most of those were relaxed by a learned potential and then loosely by DFT, which in a few left the potential's cell as it was.", "The energies of the metals with a U, and of O₂, F₂ and Cl₂, each have a shift that is fitted to measured formation enthalpies.", "A label such as Mn1 counts that element's sites, in the structure's order.", "The formation energy is relative to Mn's fitted energy, bcc Nb, V's fitted energy and O₂'s fitted energy.", "Our list of phases has no other structure of this formula, so none was compared.", "In our tests on oxides of divalent Mn or Ni, the gap in r²SCAN with a U was mostly too narrow, by up to 1.8 eV.", "r²SCAN+U can choose the wrong magnetic order, or give one to a crystal that really has none."], "caution": "Some of these results are doubtful; see the notes after them.", "values": {"formation_energy_eV_per_atom": -2.448, "energy_above_hull_meV_per_atom": 17, "band_gap_eV": 1.24, "density_g_per_cm3": 4.32, "volume_Å3_per_atom": 11.69, "magnetic_order": "ferromagnetic", "kind_of_order_is_decided_in_this_method": false, "net_moment_μB_per_formula_unit": 10.0, "dimensions_of_bonding": 3, "is_polar": false, "nearest_neighbours_Å": {"V–O": 1.67, "Nb–O": 1.82, "Mn–O": 2.06}, "neighbours": {"Mn1 and Mn2": "6 O at 2.06 to 2.28 Å [MnO₆ octahedron, uneven bonds, angles 75 to 105°]", "Mn3": "6 O (2 at 2.08, 2 at 2.22 and 2 at 2.25 Å) [MnO₆ octahedron, angles 74 to 106°]", "Nb": "6 O at 1.82 to 2.33 Å [NbO₆ octahedron, uneven bonds, angles 73 to 105°]", "V1 and V2": "5 O (4 at 1.67 to 1.89 and 1 at 2.12 to 2.20 Å) [distorted VO₅ square pyramid; 1 more O at 2.54 to 2.55 Å]", "O1": "2 Nb at 1.85 and 2.33 Å and 1 Mn at 2.06 Å", "O2": "2 V at 1.89 Å (146° apart) and 1 Nb at 2.17 Å", "O3": "1 Nb at 1.82 Å and 2 Mn at 2.22 Å", "O4 and O7": "1 V at 1.67 to 1.68 Å and 2 Mn at 2.24 to 2.28 Å", "O5": "3 V (2 at 1.85 and 1 at 2.20 Å, the nearest two 145° apart)", "O6 and O9": "1 V at 1.67 to 1.68 Å and 1 Mn at 2.08 to 2.11 Å (V–O–Mn 134 to 137°)", "O8": "2 V at 1.83 and 2.12 Å and 1 Nb at 1.94 Å"}, "shortest_distances_of_other_pairs_Å": {"V–V": 3.23, "Nb–V": 3.24, "Nb–Nb": 3.26, "Mn–V": 3.44, "Mn–Nb": 3.51, "Mn–Mn": 3.57}, "lowest_mixture_of_other_formulas": [{"formula": "Mn2V2O7", "space_group": "C2/m", "share_of_atoms": 0.611, "formation_energy_eV_per_atom": -2.33}, {"formula": "NbVO5", "space_group": "Pnma", "share_of_atoms": 0.389, "formation_energy_eV_per_atom": -2.678, "structure_is_from": "the Materials Project"}], "energy_above_that_mixture_meV_per_atom": 17}, "structure": {"cell": {"a": 18.424, "b": 7.137, "c": 6.772, "beta": 108.99}, "sites": [["Mn", "2a", 0, 0, 0], ["Mn", "2b", 0, 0.5, 0], ["Mn", "4f", 0.25, 0.25, 0.5], ["Nb", "4i", 0.0927, 0, 0.5492], ["V", "4i", 0.4046, 0, 0.4556], ["V", "8j", 0.1562, 0.2532, 0.9668], ["O", "4i", 0.0075, 0, 0.3108], ["O", "4i", 0.1533, 0, 0.8822], ["O", "4i", 0.1751, 0, 0.4571], ["O", "4i", 0.3281, 0, 0.5355], ["O", "4i", 0.3445, 0, 0.1163], ["O", "4i", 0.4804, 0, 0.6756], ["O", "8j", 0.0791, 0.2542, 0.0466], ["O", "8j", 0.0983, 0.2596, 0.6399], ["O", "8j", 0.2334, 0.2514, 0.1809]], "relaxed_in": "r²SCAN+U (U = 1.7 eV on Mn and 1 eV on V)", "before_relaxation": {"source": "a calculated one from the Open Quantum Materials Database", "space_group": "C2/m", "cell": {"a": 17.952, "b": 7.208, "c": 6.685, "beta": 108.16}, "sites": [["Mn", "2a", 0, 0, 0], ["Mn", "2b", 0, 0.5, 0], ["Mn", "4f", 0.25, 0.25, 0.5], ["Nb", "4i", 0.0937, 0, 0.5454], ["V", "4i", 0.4083, 0, 0.4532], ["V", "8j", 0.1593, 0.2525, 0.9624], ["O", "4i", 0.0059, 0, 0.3063], ["O", "4i", 0.1557, 0, 0.8843], ["O", "4i", 0.1774, 0, 0.4414], ["O", "4i", 0.3309, 0, 0.5473], ["O", "4i", 0.3441, 0, 0.1198], ["O", "4i", 0.4872, 0, 0.6795], ["O", "8j", 0.0797, 0.2533, 0.0506], ["O", "8j", 0.0985, 0.2575, 0.6385], ["O", "8j", 0.239, 0.254, 0.1836]]}}, "notes_on_the_results": {"notes": ["DFT reaches this structure both by itself and after a learned potential has taken the relaxation's first steps. No distortion of lower symmetry was looked for, except any that an order of spins or orbitals brings, so the crystal may be unstable against one.", "Another state ties with parallel spins, which are shown by convention.", "Through its 6 O, Mn1 shares edges with 2 Mn, and corners with 4 Nb and 4 V. Through its 6 O, Mn2 shares edges with 2 Mn, and corners with 6 V. Through its 6 O, Mn3 shares edges with 2 Mn, and corners with 2 Nb and 4 V. Through its 6 O, Nb shares edges with 1 Nb and 2 V, and corners with 4 Mn and 2 V. Through its 5 O, V1 shares edges with 2 V, and corners with 3 Mn and 2 Nb. Through its 5 O, V2 shares edges with 1 Nb and 1 V, and corners with 3 Mn and 2 V (V–O–V 145 to 146°).", "The magnetic order is undecided, since the lowest states are too close to rank with confidence.", "The gap depends on the order: in r²SCAN+U and on the same k-points, another state, with opposed spins and no net moment, has a gap that is 0.30 eV wider.", "Occupations of the d shells' natural orbitals, out of 1 for each spin, with U = 1.7 eV on Mn and 1 eV on V: Mn1, majority 1.00, 0.99 × 2, 0.97, 0.95 and minority 0.10, 0.06, 0.03 × 2, 0.02; Mn2, majority 0.99 × 3, 0.96 × 2 and minority 0.10, 0.07, 0.03 × 2, 0.02; Mn3, majority 0.99 × 3, 0.97, 0.95 and minority 0.10, 0.07, 0.03 × 2, 0.02; V1, majority 0.38, 0.36, 0.33, 0.32, 0.30 and minority 0.36, 0.34, 0.28 × 2, 0.25. Other sites are left out.", "Whether the band gap is direct is left open, since the calculated cell is nearly 4 copies of a smaller one, whose bands it folds together."]}, "run_times": {"relaxation_and_ground_state": ["The learned potential PET-OMat, first guess at the structure, which DFT may not use (36 atoms): 22 s on 4 vCPUs (AMD EPYC).", "r²SCAN+U single point, 28 runs (spin-polarised): from 10 s (36 atoms, 16 k-points, light settings) to 77 s (72 atoms, 60 k-points) on 16 vCPUs, summing to 14 min.", "r²SCAN+U relaxation, 2 runs (36 atoms, 24 k-points, spin-polarised): 30 s (6 steps) and 37 s (8 steps) on 16 vCPUs.", "r²SCAN+U single point with band energies, 3 runs (36 atoms, 120 k-points, spin-polarised): from 47 s (bands at 30 k-points) to 80 s (bands at 51 k-points) on 16 vCPUs (Intel Xeon), summing to 3.2 min.", "Together these used 4.8 vCPU-hours."]}}